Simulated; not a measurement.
{"formula": "PdSnTe", "space_group": "Pca2_1", "property": "Bader charges", "method": {"name": "r²SCAN, with Bader's analysis of the density", "program": "our DFT code", "known_error": "In our tests on over 100 crystals, our DFT code's and VASP's mean charges of an element differed by 0.01 e in the median, and by about 0.3 e at most, in perchlorates, where our DFT code's match a calculation with all the electrons."}, "notes": ["A Bader charge is not an oxidation state: in a salt it's usually smaller, and in an alloy it also counts how the atoms share the space.", "Our own script averages the atoms' charges, and gives any maximum of the density on a bond between two like atoms of a non-metal or metalloid to those atoms.", "Electrons between the atoms, as in an electride, count as an atom's unless the density has a maximum there.", "The values leave out spin–orbit coupling."], "structure": {"cell": {"a": 6.568, "b": 6.582, "c": 6.558}, "sites": [["Pd", "4a", 0.0048, 0.2461, 0], ["Sn", "4a", 0.1276, 0.1202, 0.3708], ["Te", "4a", 0.1281, 0.6293, 0.1264]], "relaxed_in": "r²SCAN", "starting_structure": "a calculated one from the Alexandria database"}, "values": {"mean_charges_e": {"Pd": -0.48, "Sn": 0.68, "Te": -0.2}, "mean_basin_volumes_Å3": {"Pd": 20.3, "Sn": 22.3, "Te": 28.3}}, "ground_state": {"method": "r²SCAN", "program": "our DFT code", "energy_above_hull_meV_per_atom": 20, "magnetic_order": "none"}, "notes_on_the_results": {"notes": ["The remaining notes are on the crystal's structure and ground state.", "The crystal lies 20 meV per atom above another structure of this formula, one from the Materials Project in space group Pbca."]}, "run_times": {"this_property": ["Our DFT code, r²SCAN single point with Bader charges (12 atoms, 320 k-points): 28 s on 16 vCPUs (AMD EPYC)."]}}